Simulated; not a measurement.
{"property": "how strain changes a point defect's energies", "host": "fluorite-type CoSi2", "formula": "CoSi2", "defect": "Zn on a site of Co", "symbol": "Zn_Co", "method": "Plane-wave PAW DFT, in a supercell of 96 sites with 6×6×6 k-points, Methfessel–Paxton smearing of 0.2 eV and the defect's own symmetry, at 0 K and without vibrations, dispersion or spin–orbit coupling. It started on that site and was rattled and relaxed, and no other site was searched. PBEsol relaxed the atoms to 0.005 eV/Å without strain, and to 0.01 at each strain of the series. r²SCAN and RPBE each moved the atoms again, without strain. Each method has its own lattice and elastic constants, and its cutoff's middle is 390 eV in PBEsol, 570 eV in r²SCAN and 390 eV in RPBE. Each relaxed cell was searched for lower electronic states of that symmetry. A strained one starts from the unstrained structure and magnetic order, so another form may come lower under strain. Dipoles come from the stress less the perfect supercell's, averaged over the defect's own symmetry.", "known_error": "On about 4×4×4 k-points the main method (PBEsol, or RPBE in Fe, Co and Ni) missed 63 measured volumes of solutes and vacancies in elemental metals by just over 25% of their mean size on average, with every clear sign right, which narrowly fails a mark that was set beforehand. It was worst in iron and for both vacancies that were checked, whose contractions came out about twice the measured ones. No compound was checked. The series' departures from straight lines depend on the k-mesh, and are unsure.", "definitions": "Strain and stress are positive in tension. The conventional cell's a lies along x and its b in the plane of x and y, and tensors are listed as xx, yy, zz, yz, xz and xy. The elastic dipole is minus the formation energy's slope in the strain, with the atoms' chemical potentials fixed. The relaxation volume is that energy's slope in the pressure, where 1 Å³ is 6.24 meV/GPa. It's the crystal's change of volume at a fixed number of sites. An atom's listed neighbours are only its nearest, and may leave out bonds that are over about a tenth longer. Under biaxial strain the crystal is a film on the named plane with a free face, and under uniaxial stress a bar along the named direction with free sides, both by linear elasticity.", "notes": [], "host_crystal": {"space_group": "Fm-3m", "a_b_c_Å": {"PBEsol": [5.312, 5.312, 5.312], "r²SCAN": [5.315, 5.315, 5.315], "RPBE": [5.391, 5.391, 5.391]}, "volume_per_atom_Å3": {"PBEsol": 12.49, "r²SCAN": 12.51, "RPBE": 13.05}, "bulk_modulus_GPa": {"PBEsol": 194, "r²SCAN": 197, "RPBE": 171}, "elastic_constants_in_PBEsol_GPa": {"C11": 263, "C12": 160, "C44": 96}}, "structure_in_PBEsol": {"point_group_within_0.04_Å": "m-3m", "in_words": "One Zn has 8 Si at 2.43 Å, and lies on a site of Co, which in the perfect crystal has 8 neighbours at a mean 2.30 Å.", "nearest_atoms_Å": ["Zn 0.00 0.00 0.00", "Si 1.40 1.40 1.40", "Si -1.40 -1.40 -1.40", "Si 1.40 1.40 -1.40", "Si 1.40 -1.40 1.40", "Si -1.40 1.40 -1.40", "Si 1.40 -1.40 -1.40", "Si -1.40 -1.40 1.40", "Si -1.40 1.40 1.40"]}, "Bader_charges_and_volumes_in_PBEsol": "Zn -0.54 e and 13.9 Å³; the perfect host's Co -1.17 e and 13.5 Å³; the perfect host's Si +0.58 e and 12.0 Å³", "elastic_dipole_eV": {"PBEsol": [8.5, 8.5, 8.5, 0.0, 0.0, 0.0], "r²SCAN": [8.6, 8.6, 8.6, 0.0, 0.0, 0.0], "RPBE": [8.5, 8.5, 8.5, 0.0, 0.0, 0.0]}, "relaxation_volume_Å3": {"PBEsol": 7.0, "r²SCAN": 7.0, "RPBE": 7.9}, "slopes_of_the_formation_energy": {"meV_per_%_of_biaxial_strain": {"(0 0 1)": {"PBEsol": -66, "r²SCAN": -69, "RPBE": -63}}, "meV_per_%_of_strain_under_uniaxial_stress": {"[1 0 0]": {"PBEsol": -21, "r²SCAN": -21, "RPBE": -19}}}, "agreement_of_the_methods": "Each of the defect's volumes and slopes has 3 methods. Of the 3 that aren't close to zero, they agree on every sign, and their range is a median 9% of the largest size.", "series_in_PBEsol": {"hydrostatic_pressure": {"volume_change_%": [-1.5, 0.0, 1.5], "pressure_GPa": [3.02, 0.0, -2.81], "defect": {"change_in_formation_energy_meV": [128, 0, -128], "mean_distance_from_Zn_to_its_8_nearest_Si_Å": [2.413, 2.43, 2.447]}}, "biaxial_strain_on_(0 0 1)": {"strain_%": [-2.0, -1.0, 0.0, 1.0, 2.0], "stress_GPa": [-4.57, -2.27, 0.0, 2.28, 4.63], "volume_change_per_unit_strain": 0.78, "defect": {"change_in_formation_energy_meV": [140, 68, 0, -66, -138], "mean_distance_from_Zn_to_its_8_nearest_Si_Å": [2.415, 2.422, 2.43, 2.44, 2.451]}}, "uniaxial_stress_along_[1 0 0]": {"strain_%": [-1.0, 0.0, 1.0], "stress_GPa": [-1.47, 0.0, 1.36], "volume_change_per_unit_strain": 0.24, "defect": {"change_in_formation_energy_meV": [21, 0, -20], "mean_distance_from_Zn_to_its_8_nearest_Si_Å": [2.428, 2.43, 2.433]}}}, "run_times": ["PBEsol relaxation, in the DFT code (96 atoms): 20 s on 16 vCPUs (AMD EPYC).", "PBEsol relaxation and search for lower states of the perfect supercell, in the DFT code (96 atoms): 55 s on 16 vCPUs (AMD EPYC).", "PBEsol relaxation and search for lower states, in the DFT code (96 atoms): 181 s on 16 vCPUs (Intel Xeon).", "PBEsol relaxations and searches for lower states under strain of the perfect supercell, in the DFT code, 3 runs (96 atoms): 101 to 382 s each on 16 vCPUs (AMD EPYC).", "PBEsol relaxations and searches for lower states under strain, in the DFT code, 3 runs (96 atoms): 385 to 547 s each on 16 vCPUs (AMD EPYC, Intel Xeon).", "r²SCAN relaxation and search for lower states of the perfect supercell, in the DFT code (96 atoms): 144 s on 16 vCPUs (AMD EPYC).", "r²SCAN relaxation and search for lower states, in the DFT code (96 atoms): 284 s on 16 vCPUs (AMD EPYC).", "RPBE relaxation and search for lower states of the perfect supercell, in the DFT code (96 atoms): 84 s on 16 vCPUs (AMD EPYC).", "RPBE relaxation and search for lower states, in the DFT code (96 atoms): 188 s on 16 vCPUs (Intel Xeon)."]}